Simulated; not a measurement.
{"reaction": "[Mn(H₂O)₆]²⁺ + NH₃ ⇌ [Mn(NH₃)(H₂O)₅]²⁺ + H₂O", "what": "Binding of NH₃, to give Mn(II) with 1 × ammonia, at a net charge of +2", "ligand": {"name": "ammonia", "as_a_neutral_molecule": "NH₃", "SMILES_without_its_movable_protons,_and_with_its_donors_numbered": "[NH3:1]"}, "about": "An equilibrium in water at 25 °C and infinite dilution, of the sort that decides what wet etches, cleans and polishes dissolve and keep in solution. A complex here has one central atom, and is given in its lowest form found, with whatever number of bound waters that has. Ions and ligands are crossed to fill series, so many of these species would really precipitate, polymerise or react further, or form too slowly to be seen, and none of that is considered.", "series": ["Binding of NH₃, to give M(II) with 1 × ammonia, at a net charge of +2", "Binding of L, with a charge of 0, to give Mn(II) with 1 × L, at a net charge of +2", "Binding of NH₃, to give Mn(II) with n × ammonia, at a net charge of +2"], "method": {"solvent": "There are two models of the water, both inside a continuum. The fuller one gives each solute 12 explicit outer waters, beyond any that are bound to its centre. The other has no outer waters. The continuum has no hydrogen bonds, and hydrates small or highly charged ions too weakly, so without outer waters a reaction that neutralises charge is often too favourable by many powers of ten.", "structures": "The learned potential OrbMol-v2, with a cheap continuum and corrections from DFT, searched the number of bound waters, the donors, the protons' places, the shape and the conformation. The lowest forms were then relaxed in B3LYP-D4 by PySCF, in C-PCM water with SMD's radii, with def2-SVP on H to F, def2-TZVP on heavier atoms (less the main groups' f functions), and diffuse functions on N, chalcogens and halogens. They were ranked by their free energy in ωB97M-V, the main method, less 8 kJ/mol for each bound water, which is our estimate of its gain from outer waters. The lowest was given outer waters, as were any close second and any likely form with one or two more bound waters, which may last only among outer ones. The lowest of those was then taken, by that method and the potential's vibrations, or by DFT's own where those were in doubt. It's used in every method. The model with no outer waters uses the form from which that cluster was begun, which needn't be its own lowest. Except under its clusters, a species is described below as it is with no outer waters.", "outer_waters": "The learned potential searched about 250 arrangements of the outer waters on that form, and B3LYP-D4 relaxed the whole of the likeliest cluster in which the solute keeps its protons and ligands. Its vibrations are from one-sided differences of DFT's forces, less the potential's estimate of their anharmonic error. A solute X has the chemical potential of X(H₂O)₁₂, less that of (H₂O)₁₂ at a twelfth of the liquid's concentration. One minimum so stands for the liquid's many arrangements. Bound waters may come off as it relaxes, which leaves more than 12 outer ones, and those further ones are subtracted at water's own chemical potential. The solute's conformation isn't searched again among the waters, so it may keep an inner hydrogen bond that they would really open. A free ligand, or an ion with only water's ligands, usually has the mean of two or three independent searches. Any CCSD(T) value with outer waters is ωB97M-V's, plus what CCSD(T) changes in the reaction without them, in which each proton is for this counted as H₃O⁺ less H₂O. There is none if a species has another form among the waters.", "free_energies": "All methods share the terms for nuclear motion: a rigid rotor with B3LYP-D4's unscaled harmonic vibrations, from differences of its forces, with Grimme's free-rotor entropy for modes under about 100 cm⁻¹. Small imaginary wavenumbers, which waters' nearly free turns often give, count as real. The terms include the spin's multiplicity and the symmetry number, which for a complex and its clusters is that of its donors on the nearest ideal polyhedron, halved if it's chiral and its ligand isn't. A linear complex has the whole molecule's, if that is larger. Other forms, conformers and orbital degeneracy aren't counted. Solutes are at 1 mol/L, and water is the pure liquid.", "energies": "Final energies are single points by PySCF, in the def2-TZVPD basis with density fitting, in SMD's continuum of water at 25 °C, with SMD18's radii for Br and I and at least 2 Å for each metal. Elements past Kr have def2's scalar-relativistic core potentials, and there is no other relativity, no spin–orbit coupling and no counterpoise correction. The second continuum is C-PCM, with 1.2 times the van der Waals radii (1.32 Å for H, and at least 2.4 Å for metals) and no surface tensions. The values in a vacuum are on the same structures. There most ions with two or more negative charges don't bind their last electrons, which only the basis holds in. Open shells are unrestricted. Several fillings of the centre's open shell were tried where its levels lie close.", "water": "With outer waters, a water molecule's chemical potential is the step from (H₂O)₁₂ to (H₂O)₁₃, by the means of about 16 searches of each. Without them, it's that of one molecule in the continuum, at 55.34 mol/L.", "properties": "Charges, spins and Wiberg's bond orders are of ωB97M-V's orbitals in SMD, in intrinsic atomic orbitals that are built on the free atoms' Hartree–Fock orbitals. The frontier levels are that calculation's too, where the lowest empty one is often a diffuse state, and the dipole is about the centre of mass.", "tests": "Of 464 species that were searched again with twice the starts, 13 came out over 14 kJ/mol lower with outer waters, which is 2.5 powers of ten in a constant, and 13 as much higher. The largest fall was 25 kJ/mol. Of 925 searches of outer waters on ions that had several, 1 ended over 25 kJ/mol above their middle one, or the lower of two. Such a stray is left out, but wouldn't be noticed in a complex with a ligand, which nearly always has only one. In 189 reactions with no outer waters, ωB97M-V/def2-QZVPPD was 2.9 kJ/mol from the main method on average (4.2% of their free energies' mean size). In 189 reactions with no outer waters, ωB97M-V by Psi4 was 0.9 kJ/mol from the main method on average (1.3% of their free energies' mean size).", "runs": "The runs below include those on rival forms, whose warnings needn't apply to the forms that are used."}, "results": [{"model": "with 12 outer waters", "equation": "[Mn(H₂O)₆]²⁺ + NH₃ ⇌ [Mn(NH₃)(H₂O)₅]²⁺ + H₂O", "known_error": "Against 553 binding constants that were measured, or follow from measured constants, ωB97M-V's values with 12 outer waters were 2.5 powers of ten off on average (50% of their mean size), with a mean error of +1.8. The other methods' average misses were: PBE0-D3(BJ) 3.3, r²SCAN-D4 2.9, CCSD(T) 2.5 (on 131). Between like-charged cases that differ only in the ion or the ligand, the 2741 changes were off by 67% of their measured mean size, and 92% of the 1754 of a power of ten or more had the right sign. Within one oxidation state, the 2708 changes were off by 67% of their measured mean size, and 92% of the 1736 of a power of ten or more had the right sign. The check of ωB97M-V, whose marks were 2 powers of ten, 50% and 85%, was missed. For the 270 with a ligand that we class, like this one, as binding by one donor, the mean error was +0.3, with a standard deviation of 1.9. For the 78 with this case's charges, the mean error was +2.4, with a standard deviation of 1.8. For the 22 with this ion, the mean error was +1.9, with a standard deviation of 3.3. For the 23 with this ligand, the mean error was +1.3, with a standard deviation of 1.1.", "scatter": "Independent searches of one solute's outer waters scatter by about 6 kJ/mol, which here is a standard deviation of about 1.4 in the value.", "log₁₀ K of binding": {"ωB97M-V": 3.8, "PBE0-D3(BJ)": 3.6, "r²SCAN-D4": 3.3}, "agreement": "The 3 methods agree in sign, and span 0.5, or 13% of ωB97M-V's value. They share the structures and the model of the water, whose errors aren't in that spread."}, {"model": "with no outer waters", "equation": "[Mn(H₂O)₆]²⁺ + NH₃ ⇌ [Mn(NH₃)(H₂O)₆]²⁺", "known_error": "Against 553 binding constants that were measured, or follow from measured constants, ωB97M-V's values with no outer waters were 9.3 powers of ten off on average (185% of their mean size), with a mean error of +9.3. The other methods' average misses were: PBE0-D3(BJ) 10.0, r²SCAN-D4 10.1, LC-ωPBE-D3(BJ) 10.4, CCSD(T) 9.1 (on 188). Between like-charged cases that differ only in the ion or the ligand, the 2741 changes were off by 121% of their measured mean size, and 93% of the 1754 of a power of ten or more had the right sign. Within one oxidation state, the 2708 changes were off by 120% of their measured mean size, and 93% of the 1736 of a power of ten or more had the right sign. The check of ωB97M-V, whose marks were 2 powers of ten, 50% and 85%, was missed. For the 270 with a ligand that we class, like this one, as binding by one donor, the mean error was +6.9, with a standard deviation of 5.1. For the 78 with this case's charges, the mean error was +4.3, with a standard deviation of 3.5. For the 22 with this ion, the mean error was +7.7, with a standard deviation of 5.3. For the 23 with this ligand, the mean error was +3.0, with a standard deviation of 1.5.", "log₁₀ K of binding": {"ωB97M-V": 0.0, "PBE0-D3(BJ)": 0.0, "r²SCAN-D4": 0.4, "LC-ωPBE-D3(BJ)": -0.2}, "agreement": "The 4 methods differ in sign, and span 0.6. They share the structures and the model of the water, whose errors aren't in that spread.", "in_another_continuum": {"ωB97M-V in C-PCM": 1.4}}], "free_energy's_parts_kJ_per_mol": {"ωB97M-V energy in a vacuum": -88.7, "ωB97M-V SMD solvation": 49.9, "B3LYP-D4 nuclear motion, with spin and symmetry": 38.7, "total with no outer waters": -0.1, "ωB97M-V change to the model with outer waters": -21.8, "total with 12 outer waters": -21.9}, "species": [{"species": "[Mn(H₂O)₆]²⁺", "spin": "sextet", "spins_tried": ["sextet"], "ωB97M-V_⟨S²⟩": 8.752, "coordination_number": 6, "shape": "octahedral", "bonds_to_the_centre": [{"donor": "H₂O", "B3LYP-D4_lengths_Å": [2.21, 2.212, 2.213, 2.213, 2.215, 2.215], "ωB97M-V_bond_orders": [0.15, 0.15, 0.15, 0.15, 0.15, 0.15]}], "ωB97M-V_charges_e": {"Mn": 1.48, "H₂O, on average": 0.09}, "ωB97M-V_spin_on_the_centre": 4.81, "most_positive_proton": {"on": "O", "ωB97M-V_charge_e": 0.435, "B3LYP-D4_bond_length_Å": 0.971}, "ωB97M-V_levels_eV": {"highest filled": -10.016, "lowest empty": 0.285}, "ωB97M-V_dipole_D": 3.4, "ωB97M-V_SMD_solvation_energy_kJ_per_mol": -900.8, "B3LYP-D4_zero_point_energy_kJ_per_mol": 376.2, "symmetry_number": 24, "searched": {"relaxations by the learned potential": 264, "constitutions ranked by DFT": 10, "forms that DFT began to relax": 6}, "other_forms": [{"form": "[Mn(H₂O)₇]²⁺", "spin": "sextet", "shape": "capped trigonal prismatic", "donors": {"H₂O": 7}, "free_energy_above_it_with_no_outer_waters_kJ_per_mol": {"ωB97M-V": 15.7, "PBE0-D3(BJ)": 20.6, "r²SCAN-D4": 13.2, "LC-ωPBE-D3(BJ)": 22.6}}, {"form": "[Mn(H₂O)₅]²⁺", "spin": "sextet", "shape": "trigonal bipyramidal", "donors": {"H₂O": 5}, "free_energy_above_it_with_no_outer_waters_kJ_per_mol": {"ωB97M-V": 18.7, "PBE0-D3(BJ)": 15.2, "r²SCAN-D4": 19.7, "LC-ωPBE-D3(BJ)": 13.6}}], "forms_compared_with_outer_waters": {"about": "Each is from its own search, and as DFT left it. Their free energies are by ωB97M-V and the learned potential's vibrations, and are unsure by about 10 kJ/mol. ", "forms": [{"form": "[Mn(H₂O)₆]²⁺", "spin": "sextet", "shape": "octahedral", "donors": {"H₂O": 6}, "free_energy_kJ_per_mol": 0}, {"form": "[Mn(H₂O)₇]²⁺", "spin": "sextet", "shape": "capped trigonal prismatic", "donors": {"H₂O": 7}, "free_energy_kJ_per_mol": 14}]}, "its_clusters_with_outer_waters": [{"hydrogen_bonds_given_to_the_outer_waters": 12, "hydrogen_bonds_taken_from_them": 3, "ωB97M-V_charge_on_them_e": 0.6, "B3LYP-D4_bonds_to_the_centre_Å": {"H₂O": [2.188, 2.193, 2.224, 2.242, 2.256, 2.274]}, "ωB97M-V_chemical_potential_less_that_with_no_outer_waters_kJ_per_mol": -12.7}, {"hydrogen_bonds_given_to_the_outer_waters": 12, "hydrogen_bonds_taken_from_them": 4, "ωB97M-V_charge_on_them_e": 0.56, "B3LYP-D4_bonds_to_the_centre_Å": {"H₂O": [2.191, 2.219, 2.229, 2.239, 2.254, 2.256]}, "ωB97M-V_chemical_potential_less_that_with_no_outer_waters_kJ_per_mol": -19.8}]}, {"species": "NH₃", "spin": "singlet", "most_positive_proton": {"on": "N", "ωB97M-V_charge_e": 0.304, "B3LYP-D4_bond_length_Å": 1.023}, "ωB97M-V_most_negative_donor's_charge_e": -0.91, "ωB97M-V_levels_eV": {"highest filled": -10.225, "lowest empty": 1.528}, "ωB97M-V_dipole_D": 2.06, "ωB97M-V_SMD_solvation_energy_kJ_per_mol": -13.8, "B3LYP-D4_zero_point_energy_kJ_per_mol": 88.7, "symmetry_number": 3, "searched": {"relaxations by the learned potential": 88, "constitutions ranked by DFT": 1, "forms that DFT began to relax": 1}, "its_clusters_with_outer_waters": [{"hydrogen_bonds_given_to_the_outer_waters": 0, "hydrogen_bonds_taken_from_them": 1, "ωB97M-V_charge_on_them_e": -0.11, "ωB97M-V_chemical_potential_less_that_with_no_outer_waters_kJ_per_mol": 13.4}, {"hydrogen_bonds_given_to_the_outer_waters": 0, "hydrogen_bonds_taken_from_them": 1, "ωB97M-V_charge_on_them_e": -0.12, "ωB97M-V_chemical_potential_less_that_with_no_outer_waters_kJ_per_mol": 7.4}, {"hydrogen_bonds_given_to_the_outer_waters": 1, "hydrogen_bonds_taken_from_them": 1, "ωB97M-V_charge_on_them_e": -0.1, "ωB97M-V_chemical_potential_less_that_with_no_outer_waters_kJ_per_mol": 12.0}]}, {"species": "[Mn(NH₃)(H₂O)₆]²⁺", "spin": "sextet", "spins_tried": ["sextet"], "ωB97M-V_⟨S²⟩": 8.752, "coordination_number": 7, "shape": "pentagonal bipyramidal", "opposite_each_other": ["H₂O and NH₃"], "bonds_to_the_centre": [{"donor": "NH₃", "B3LYP-D4_lengths_Å": [2.205], "ωB97M-V_bond_orders": [0.22]}, {"donor": "H₂O", "B3LYP-D4_lengths_Å": [2.208, 2.317, 2.317, 2.323, 2.399, 2.433], "ωB97M-V_bond_orders": [0.15, 0.12, 0.12, 0.12, 0.1, 0.09]}], "ωB97M-V_charges_e": {"Mn": 1.47, "NH₃": 0.13, "H₂O, on average": 0.07}, "ωB97M-V_spin_on_the_centre": 4.82, "most_positive_proton": {"on": "O", "ωB97M-V_charge_e": 0.434, "B3LYP-D4_bond_length_Å": 0.971}, "ωB97M-V_levels_eV": {"highest filled": -9.461, "lowest empty": 0.335}, "ωB97M-V_dipole_D": 7.41, "ωB97M-V_SMD_solvation_energy_kJ_per_mol": -864.7, "B3LYP-D4_zero_point_energy_kJ_per_mol": 475.9, "symmetry_number": 5, "searched": {"relaxations by the learned potential": 264, "constitutions ranked by DFT": 10, "forms that DFT began to relax": 6}, "other_forms": [{"form": "[Mn(NH₃)(H₂O)₅]²⁺", "spin": "sextet", "shape": "octahedral", "donors": {"NH₃": 1, "H₂O": 5}, "free_energy_above_it_with_no_outer_waters_kJ_per_mol": {"ωB97M-V": -21.6, "PBE0-D3(BJ)": -25.2, "r²SCAN-D4": -20.1, "LC-ωPBE-D3(BJ)": -27.5}}, {"form": "[Mn(NH₃)(H₂O)₄]²⁺", "spin": "sextet", "shape": "trigonal bipyramidal", "donors": {"NH₃": 1, "H₂O": 4}, "free_energy_above_it_with_no_outer_waters_kJ_per_mol": {"ωB97M-V": -8.1, "PBE0-D3(BJ)": -15.4, "r²SCAN-D4": -6.4, "LC-ωPBE-D3(BJ)": -19.4}}], "B3LYP-D4_harmonic_wavenumbers_cm⁻¹": "23i 33 39 63 73 83 90 99 108 113 116 124 127 147 153 155 178 213 218 224 234 236 245 287 288 308 311 352 355 356 391 412 428 480 485 513 514 529 532 1192 1555 1564 1569 1577 1579 1585 1586 1586 3450 3560 3560 3743 3755 3757 3761 3762 3764 3831 3834 3837 3839 3840 3844", "B3LYP-D4_atoms_Å": "Mn 0.000 0.000 0.000; N -1.503 -1.367 0.858; H -1.708 -1.152 1.838; H -2.398 -1.326 0.362; H -1.206 -2.346 0.834; O 1.607 -0.929 1.519; O -1.106 -0.160 -2.161; O 0.207 1.362 1.863; O 1.106 -1.653 -1.189; O 1.484 1.318 -0.967; O -1.537 1.720 -0.272; H 2.527 -0.835 1.225; H 1.499 -1.878 1.687; H -0.512 -0.092 -2.926; H -1.595 -0.987 -2.300; H -0.590 1.757 2.251; H 0.617 0.839 2.570; H 1.523 -2.360 -0.673; H 0.598 -2.103 -1.883; H 2.301 0.904 -1.288; H 1.766 2.108 -0.479; H -2.195 1.855 0.429; H -2.040 1.460 -1.061", "its_clusters_with_outer_waters": [{"its_form_in_this_cluster": {"form": "[Mn(NH₃)(H₂O)₅]²⁺", "spin": "sextet", "shape": "octahedral", "donors": {"NH₃": 1, "H₂O": 5}}, "hydrogen_bonds_given_to_the_outer_waters": 10, "hydrogen_bonds_taken_from_them": 3, "ωB97M-V_charge_on_them_e": 0.52, "B3LYP-D4_bonds_to_the_centre_Å": {"NH₃": [2.246], "H₂O": [2.226, 2.24, 2.249, 2.252, 2.255]}, "ωB97M-V_chemical_potential_less_that_with_no_outer_waters_kJ_per_mol": -27.2}], "the_first_cluster's_B3LYP-D4_atoms_Å": "Mn 0.000 0.000 0.000; N -1.771 -1.270 0.545; H -1.871 -1.344 1.558; H -2.637 -0.858 0.194; H -1.737 -2.224 0.185; O 0.938 -2.477 2.999; O -0.723 0.003 -2.105; O 0.533 0.044 2.191; O 1.369 -1.709 -0.471; O 1.758 1.317 -0.482; O -1.237 1.836 0.412; H 1.813 -2.487 2.556; H 0.386 -3.119 2.492; H -0.123 0.317 -2.832; H -1.074 -0.878 -2.389; H -0.193 0.505 2.675; H 0.590 -0.884 2.554; H 2.043 -1.911 0.225; H 0.891 -2.550 -0.684; H 2.274 0.889 -1.201; H 2.362 1.305 0.295; H -1.521 1.808 1.355; H -2.054 1.764 -0.131; O -1.927 -2.392 -2.627; H -2.025 -2.671 -3.550; H -2.830 -2.093 -2.336; O -4.291 -1.307 -1.851; H -3.985 -0.382 -1.672; H -4.645 -1.627 -1.008; O -3.145 1.178 -1.492; H -2.305 0.866 -1.898; H -3.501 1.877 -2.089; O -1.670 1.376 3.089; H -1.715 2.032 3.800; H -2.411 0.738 3.249; O 2.845 -0.413 -2.382; H 2.387 -1.056 -1.788; H 3.761 -0.716 -2.469; O -0.185 -3.837 -1.104; H 0.161 -4.582 -1.618; H -0.867 -3.402 -1.676; O 1.012 0.732 -4.042; H 1.175 1.687 -4.083; H 1.790 0.356 -3.568; O -4.252 3.142 -3.094; H -4.248 2.916 -4.038; H -3.784 3.990 -3.047; O -3.679 -0.445 3.414; H -4.145 -0.595 2.576; H -3.344 -1.321 3.664; O -0.583 -4.318 1.596; H -0.509 -4.172 0.624; H -1.529 -4.243 1.790; O 3.247 -1.954 1.492; H 4.111 -2.367 1.346; H 3.418 -0.999 1.667; O 3.107 0.779 1.875; H 2.187 0.637 2.210; H 3.555 1.342 2.523"}], "run_times": ["a search by a learned potential (OrbMol-v2, with a cheap continuum), with single points by B3LYP-D4 in C-PCM water in PySCF, 4 runs (3 to 23 atoms): 18 to 199 s each on 8 vCPUs (AMD EPYC, Intel Xeon).", "relaxation of the likeliest forms by B3LYP-D4 in C-PCM water, in PySCF, 3 runs (19 to 23 atoms): 229 to 803 s each on 8 vCPUs (AMD EPYC).", "a search by a learned potential (OrbMol-v2, with a cheap continuum), with single points and forces by B3LYP-D4 in C-PCM water in PySCF, 2 runs (22 to 23 atoms): 182 to 303 s each on 8 vCPUs (AMD EPYC, Intel Xeon).", "relaxation of the likeliest forms by B3LYP-D4 in C-PCM water, in PySCF, 2 runs (3 to 4 atoms): 17 to 23 s each on 4 vCPUs (AMD EPYC).", "vibrations by B3LYP-D4 in C-PCM water, in PySCF, 2 runs (3 to 4 atoms): 5 to 7 s each on 4 vCPUs (AMD EPYC).", "def2-TZVPD single points in PySCF, in four functionals in SMD water, and in ωB97M-V also in C-PCM and a vacuum, 10 runs (3 to 23 atoms): 11 to 829 s each on 4 vCPUs (AMD EPYC, Intel Xeon).", "vibrations by B3LYP-D4 in C-PCM water, in PySCF, 6 runs (16 to 23 atoms): 174 to 562 s each on 16 vCPUs (AMD EPYC).", "a search of outer waters by a learned potential (OrbMol-v2, with a cheap continuum), 9 runs (40 to 59 atoms): 514 to 1,579 s each on 32 vCPUs (AMD EPYC, Intel Xeon).", "relaxation with outer waters by B3LYP-D4 in C-PCM water, in PySCF, 9 runs (40 to 59 atoms): 252 to 1,452 s each on 16 vCPUs (AMD EPYC, Intel Xeon).", "def2-TZVPD single points in PySCF, in three functionals in SMD water, 3 runs (55 to 56 atoms): 1,233 to 1,376 s each on 16 vCPUs (AMD EPYC, Intel Xeon).", "def2-TZVPD single points in PySCF, in three functionals in SMD water, 3 runs (58 to 59 atoms): 956 to 1,132 s each on 32 vCPUs (AMD EPYC, Intel Xeon).", "vibrations with outer waters by B3LYP-D4 in C-PCM water, in PySCF, 13 runs (40 to 59 atoms): 763 to 2,266 s each on 32 vCPUs (AMD EPYC, Intel Xeon).", "def2-TZVPD single points in PySCF, in three functionals in SMD water, 3 runs (40 atoms): 663 to 699 s each on 8 vCPUs (AMD EPYC)."]}